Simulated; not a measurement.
{"formula": "AgGa2AsSe2", "space_group": "I-4m2", "property": "infrared spectrum", "method": {"name": "r²SCAN+rVV10, from the harmonic vibrations at Γ and the Born charges, with the response to a field in r²SCAN", "program": "dft", "known_error": "In our tests of r²SCAN on 200 measured infrared and Raman lines of 41 crystals, half of the frequencies were within 1.6% and nine in ten within 7%, soft ones worst, but no intensity was compared with a measurement."}, "notes": ["By symmetry, the optical modes are 2A1, seen in Raman spectra alone; and 3B2 + 5E, seen in both Raman and infrared spectra.", "Only a few kinds of bond are examined in naming a mode's motion, so it may also stretch others.", "The lines are at their harmonic, transverse frequencies. Stability away from Γ wasn't calculated. Intensities are areas, averaged over directions and for a mole of the formula as it's written. A relative one has the largest as 100, and is null where symmetry forbids the line. Brackets give the direction of the field that is absorbed. Only the main shares of the kinetic energy are given.", "The remaining notes are on the crystal's structure and ground state.", "r²SCAN+rVV10 puts Cu's and Ag's filled d levels too high, so such a compound's gap is typically 0.6 to 1.1 eV too narrow, and can close."], "structure": {"cell": {"a": 3.963, "c": 18.236}, "sites": [["Ag", "2a", 0, 0, 0], ["Ga", "4e", 0, 0, 0.3273], ["As", "2c", 0, 0.5, 0.25], ["Se", "4f", 0, 0.5, 0.5946]], "relaxed_in": "r²SCAN+rVV10", "starting_structure": "a calculated one, made by putting other elements into a structure from the Materials Project or the Crystallography Open Database and relaxing it with the learned potential PET-OMat"}, "values": {"infrared_active_lines": 8, "strongest_line_cm-1": 219, "its_intensity_km_per_mol": 411, "total_intensity_km_per_mol": 986, "highest_polar_longitudinal_frequency_cm-1": 288, "lines": [{"frequency_cm-1": 33, "symmetry": "E (⊥ c)", "relative_intensity": 0, "raman_active": true, "kinetic_energy": "Ag 52%, Se 22%, Ga 18%"}, {"frequency_cm-1": 71, "symmetry": "E (⊥ c)", "relative_intensity": 1, "raman_active": true, "kinetic_energy": "Ga 57%, Se 23%, As 20%"}, {"frequency_cm-1": 122, "symmetry": "B2 (∥ c)", "relative_intensity": 4, "raman_active": true, "kinetic_energy": "Ag 72%, As 15%"}, {"frequency_cm-1": 142, "symmetry": "A1", "relative_intensity": null, "raman_active": true, "kinetic_energy": "Se 69%, Ga 31%"}, {"frequency_cm-1": 142, "symmetry": "E (⊥ c)", "relative_intensity": 19, "raman_active": true, "kinetic_energy": "Se 72%, Ag 26%"}, {"frequency_cm-1": 205, "symmetry": "B2 (∥ c)", "relative_intensity": 11, "raman_active": true, "kinetic_energy": "Se 60%, As 30%"}, {"frequency_cm-1": 219, "symmetry": "E (⊥ c)", "relative_intensity": 100, "raman_active": true, "kinetic_energy": "Ga 50%, Se 50%", "motion": "stretches Ga–Se"}, {"frequency_cm-1": 265, "symmetry": "E (⊥ c)", "relative_intensity": 61, "raman_active": true, "kinetic_energy": "As 55%, Ga 45%", "motion": "stretches Ga–As"}, {"frequency_cm-1": 269, "symmetry": "A1", "relative_intensity": null, "raman_active": true, "kinetic_energy": "Ga 69%, Se 31%", "motion": "stretches Ga–Se"}, {"frequency_cm-1": 275, "symmetry": "B2 (∥ c)", "relative_intensity": 43, "raman_active": true, "kinetic_energy": "Ga 55%, As 39%", "motion": "stretches Ga–As"}]}, "ground_state": {"method": "r²SCAN+rVV10", "program": "dft", "energy_above_hull_meV_per_atom": 24, "magnetic_order": "none"}, "notes_on_the_results": {"notes": ["The Born charges, as means over directions and each element's atoms, are 1.31 for Ag, 2.32 for Ga, −1.90 for As and −2.03 for Se. A line's dipole needn't follow from the mean Born charges, since their principal values run from −2.90 to −1.37 for Se."]}, "run_times": {"this_property": ["r²SCAN+rVV10 finite-difference Γ-point phonons with their ground state (6 atoms, 256 k-points): 39 s on 16 vCPUs (AMD EPYC).", "r²SCAN DFPT permittivity and Born charges with their ground state (6 atoms, 256 k-points, further k-points of its own for the field's response): 28 s on 16 vCPUs (AMD EPYC).", "Together these used 18 vCPU-minutes."]}}